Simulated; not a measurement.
{"formula": "Pd2PtAg5", "space_group": "Immm", "property": "Bader charges", "method": {"name": "r²SCAN, with Bader's analysis of the density", "program": "our DFT code", "known_error": "In our tests on over 100 crystals, our DFT code's and VASP's mean charges of an element differed by 0.01 e in the median, and by about 0.3 e at most, in perchlorates, where our DFT code's match a calculation with all the electrons."}, "notes": ["Sites are numbered by element in the order of the structure's list, and are given only where an element's atoms differ by 0.05 e or more.", "A Bader charge is not an oxidation state: in a salt it's usually smaller, and in an alloy it also counts how the atoms share the space.", "Our own script averages the atoms' charges, and gives any maximum of the density on a bond between two like atoms of a non-metal or metalloid to those atoms.", "Electrons between the atoms, as in an electride, count as an atom's unless the density has a maximum there.", "The values leave out spin–orbit coupling."], "values": {"mean_charges_e": {"Pd": -0.13, "Pt": -0.32, "Ag": 0.12}, "charges_of_unlike_sites_e": {"Ag1": 0.05, "Ag2": 0.13}, "mean_basin_volumes_Å3": {"Pd": 16.3, "Pt": 19.5, "Ag": 16.0}}, "structure": {"cell": {"a": 2.765, "b": 9.057, "c": 10.538}, "sites": [["Pd", "4i", 0, 0, 0.2364], ["Pt", "2b", 0, 0.5, 0.5], ["Ag", "2c", 0.5, 0.5, 0], ["Ag", "8l", 0, 0.2663, 0.1292]], "relaxed_in": "r²SCAN", "starting_structure": "a calculated one from the Alexandria database"}, "ground_state": {"method": "r²SCAN", "program": "our DFT code", "energy_above_hull_meV_per_atom": 89, "magnetic_order": "none"}, "run_times": {"this_property": ["Our DFT code, r²SCAN single point with Bader charges (8 atoms, 648 k-points): 41 s on 4 vCPUs (Intel Xeon)."]}}